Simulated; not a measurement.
{"formula": "ScCoCu", "space_group": "Imma", "property": "magnetocrystalline anisotropy and orbital moments", "method": {"name": "r²SCAN with spin–orbit coupling, in the projected form, by second variation, summed by tetrahedra, without the spins' canting", "program": "dft", "known_error": "On 20 ferromagnetic metals in our tests, given their measured structures and orders, it had the measured easy direction for 16 and the anisotropy constant within a factor of two for 10, but another order can reverse its sign. r²SCAN has no unique form for spins that can tilt. On 60 random magnets with small cells, in the DFT code but with smearing, older PAW data and coarser k-meshes, the spin–orbit part in its multicollinear form, which we trust less, differed from the projected form's by a median of 21%, and had the other sign for 6."}, "notes": ["The anisotropy field is 2K/M, the magnetic hardness is √(K/μ₀M²), and the bound on the energy product is for a coercivity as large as that field.", "The anisotropy is for 0 K, and includes the dipolar energy. We haven't tested the orbital moments against measurements.", "The remaining notes are on the crystal's structure and ground state.", "r²SCAN puts the magnetic metals Cr, Fe and Co too low in energy beside many of their compounds, so one that has been made can seem unstable, most of all where that element is among its competing phases.", "r²SCAN can give a metal moments that are too large, or that the real one lacks, and can choose the wrong order."], "structure": {"cell": {"a": 4.868, "b": 4.815, "c": 7.264}, "sites": [["Sc", "4e", 0, 0.25, 0.6274], ["Co", "4a", 0, 0, 0], ["Cu", "4c", 0.25, 0.25, 0.25]], "relaxed_in": "r²SCAN", "starting_structure": "a calculated one from the Alexandria database"}, "values": {"anisotropy_constant_MJ_per_m3": 0.5, "anisotropy_energy_meV_per_magnetic_atom": 0.13, "easy_axis": "a", "hard_axis": "b", "direction_is_clear_of_the_k_point_error": true, "anisotropy_field_T": 5.4, "magnetic_hardness_parameter": 3.4, "bound_on_the_energy_product_kJ_per_m3": 11, "spin_magnetisation_T": 0.23, "orbital_moments_μB": {"spins along a": {"Sc": -0.002, "Co": 0.072}, "spins along c": {"Sc": -0.005, "Co": 0.062}}}, "ground_state": {"method": "r²SCAN", "program": "dft", "energy_above_hull_meV_per_atom": 43, "magnetic_order": "ferromagnetic"}, "notes_on_the_results": {"notes": ["Spin–orbit coupling is added to the collinear state by second variation. In r²SCAN the spin moments within atomic spheres are Sc −0.24, Co 1.44, Cu −0.04 μB.", "The easiest direction is a. Spins along c cost 0.132 meV per magnetic atom more, and along b, the hardest, 0.242. The barrier between the first two is K = 0.50 MJ/m³, to within about 0.02 from the k-points and how they are summed.", "In meV per magnetic atom, the energy along c less that along a is made of +0.133 from spin–orbit coupling in second variation with smearing, +0.001 from removing the smearing and −0.002 from the dipolar fields between the atoms (without a sample's shape). Half the change in each element's spin–orbit energy is Sc −0.009, Co +0.115, Cu +0.027. That splits what two elements cause together equally between them, and would add up to the first part if second order were exact.", "Orbital moments are means over a site's atoms, projected on orthogonalised (Löwdin) atomic orbitals, in second variation, and positive where parallel to the atom's spin.", "The dipolar part is summed over the spin density of the run without spin–orbit coupling. It leaves out each atom's field on itself, taking an atom to be all the points that lie nearest to it.", "In its projected form, r²SCAN sees the spin density only along the direction that is being tested, so a tilt of the spins away from that direction has no exchange field. Symmetry lets the spins cant when they lie along some of these directions. The projected form leaves out the energy of that canting, which can exceed the whole anisotropy, and reverse its sign.", "The finest k-mesh has 3,456 points. The directions' energies are summed on it by tetrahedra, which have no smearing but converge more slowly with the k-mesh. The density, the spin and orbital moments and the elements' shares have a Gaussian smearing of 0.1 eV. The PAW data and the cutoff, of 561 eV, are the defaults of the DFT code."]}, "run_times": {"this_property": ["r²SCAN single point (6 atoms, 432 k-points, spin-polarised): 18 s on 4 vCPUs (Intel Xeon).", "NumPy and SciPy, dipolar sum over the spin density: 3 s on 4 vCPUs (Intel Xeon).", "r²SCAN single point with force-theorem magnetic anisotropy, continued from the converged state (6 atoms, 432 k-points, 3,456-point k-mesh for the non-self-consistent bands, spin-polarised): 2.9 min on 4 vCPUs (Intel Xeon).", "Together these used 13 vCPU-minutes."]}}